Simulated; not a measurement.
{"material": "amorphous Al₀.₈Sc₀.₂O₁.₅ on 4H-SiC", "family": "amorphous insulators on GaN and silicon carbide", "design": {"channel": "4H-SiC", "host": "Al", "guest": "Sc", "share": 0.2, "nitrogen": 0}, "what": "one cell of amorphous Al₀.₈Sc₀.₂O₁.₅", "formula": "Al40Sc10O75", "method": "Quenched from the melt with the learned potential PET-MAD, which also gave the vibrations, and relaxed with its cell in r²SCAN (our DFT code). The gap with vibrations is from one snapshot, so its difference from the gap at rest is noisy. A gap is at Γ. It passes over one filled level for every 20 anions, and up to as many empty ones that are spread over fewer than ten atoms. The number of empty levels that are passed over is 2 in r²SCAN, 0 in HSE06, and in dielectric-dependent PBE0 0 at rest and 0 in the snapshot. So those four gaps may not all end on the same level. With no empty level passed over in each, and the same filled ones, the gaps would be 4.55, 5.71, 7.22 and 7.04 eV. Our DFT code is version 0.2.0, and VASP is version 6.6.1, in our patched build r10. PET-MAD gives forces in two ways, as the gradient of its energy and by a quicker direct prediction, which needn't agree with it. This cell was quenched with the gradient, and the glasses in the method's own check against measurements with the direct forces. The optical permittivity is from r²SCAN in VASP.", "check_against_measurements": {"summary": "Barriers for holes were compared with 18 photoemission values from three groups, mostly of simple oxides on GaN. A change of insulator within one group's values was 0.63 eV off, against 1.03 eV for predicting no change, but among the metal oxides alone it was hardly better than predicting no change. Barriers for electrons failed the same check (1.6 eV off, no better than no change), and oxynitrides, the interface's own dipole and the other properties are unchecked.", "properties": {"barrier for holes": {"bar": "missed, with an error in a change of 0.63 eV, where 0.5 was allowed and predicting no change gives 1.03", "least_change_taken_as_resolved": "0.65 eV"}}, "failed": {"barrier for electrons": "an error in a change of 1.63 eV, against a bar of 0.50 and 1.60 for predicting no change"}}, "known_limit": "Against 12 measured cases on GaN and SiC, ten of this method's conduction edges were within about 0.8 eV, as often high as low. MgO's was about 3 eV too low, and that of an oxide of Al and Ti 1.5 eV too high. So a change in the barrier for electrons between insulators was no better than predicting none.", "caveats": ["By our own rule, a cell is partly crystallised if its cations' strongest Bragg peak is over half a perfect crystal's. Glassy ones have 0.15 to 0.4 of it, and some lie between.", "The hybrid's gaps of these glasses can miss those of real films by about 2 eV either way. Silica's is 9.9 eV against a measured 8.9 (Afanas'ev and Stesmans, 2000), and MgO's barriers on GaN are 2.3 eV for holes and 0.1 for electrons, against a measured 1.2 and 2.8 (Supardan and colleagues, 2019)."], "quench_ps": 13.8, "partly_crystallised": false, "density_g_cm3": 3.2, "optical_permittivity_zz": 3.06, "gap_ev": {"r2scan": 4.898, "hse06": 5.707, "dielectric_dependent_pbe0": 7.224, "dielectric_dependent_pbe0_with_vibrations": 7.038}, "cations": {"Al": {"anions_around": 4.45, "median_bond_angstrom": 1.806}, "Sc": {"anions_around": 6.3, "median_bond_angstrom": 2.123}}, "largest_force_left_ev_angstrom": 0.046, "structure_from_learned_potential": {"lattice_angstrom": [[11.218, 0.0, 0.0], [0.0, 11.218, 0.0], [0.0, 0.0, 11.218]], "sites_fractional": [["Al", 0.7478, 0.7912, 0.6915], ["O", 0.9242, 0.9133, 0.3784], ["O", 0.9496, 0.6219, 0.8308], ["O", 0.6341, 0.9572, 0.2143], ["Al", 0.8953, 0.2167, 0.1019], ["Al", 0.2968, 0.5505, 0.5509], ["O", 0.6546, 0.595, 0.4823], ["Sc", 0.741, 0.2124, 0.5406], ["Al", 0.5124, 0.3612, 0.537], ["Al", 0.0391, 0.112, 0.5675], ["Al", 0.4647, 0.9647, 0.2493], ["O", 0.0085, 0.4206, 0.7308], ["O", 0.0032, 0.4311, 0.0174], ["O", 0.8884, 0.0963, 0.5546], ["O", 0.2868, 0.4186, 0.0808], ["Al", 0.3536, 0.807, 0.4102], ["Al", 0.2668, 0.7951, 0.1298], ["O", 0.7606, 0.5533, 0.0458], ["Al", 0.7164, 0.0779, 0.2759], ["Al", 0.4814, 0.5084, 0.7634], ["O", 0.2904, 0.0941, 0.5174], ["Al", 0.9868, 0.7944, 0.0707], ["O", 0.6324, 0.1959, 0.2187], ["O", 0.8617, 0.1196, 0.2292], ["O", 0.197, 0.5796, 0.9181], ["O", 0.8855, 0.3082, 0.3862], ["O", 0.7786, 0.417, 0.8584], ["Sc", 0.5234, 0.7429, 0.9395], ["O", 0.9993, 0.1307, 0.0065], ["O", 0.6069, 0.7286, 0.1017], ["Sc", 0.8927, 0.7131, 0.3976], ["O", 0.5731, 0.5981, 0.8528], ["O", 0.2612, 0.6635, 0.4299], ["Al", 0.3147, 0.3028, 0.8148], ["O", 0.4211, 0.8167, 0.8083], ["O", 0.5828, 0.5158, 0.2613], ["O", 0.1674, 0.2827, 0.8779], ["O", 0.1351, 0.7835, 0.7311], ["O", 0.6017, 0.4009, 0.07], ["Al", 0.0526, 0.1681, 0.8511], ["Al", 0.603, 0.5662, 0.1123], ["O", 0.4689, 0.9513, 0.4114], ["O", 0.219, 0.1397, 0.0659], ["Sc", 0.1437, 0.3176, 0.0599], ["Al", 0.1534, 0.6232, 0.3143], ["Al", 0.2947, 0.5773, 0.0505], ["Sc", 0.2544, 0.0621, 0.6949], ["Al", 0.828, 0.9677, 0.4865], ["Al", 0.0623, 0.8943, 0.3145], ["Al", 0.6405, 0.7566, 0.4687], ["O", 0.4183, 0.474, 0.4696], ["O", 0.8696, 0.889, 0.7447], ["O", 0.1279, 0.8763, 0.1039], ["O", 0.321, 0.8314, 0.5774], ["O", 0.71, 0.7798, 0.8596], ["O", 0.2326, 0.6472, 0.1786], ["Al", 0.5261, 0.5687, 0.3949], ["O", 0.4531, 0.0128, 0.0952], ["O", 0.4905, 0.7214, 0.4094], ["Al", 0.8745, 0.3495, 0.7564], ["Al", 0.8185, 0.8846, 0.9153], ["O", 0.1482, 0.5116, 0.5869], ["O", 0.8269, 0.3652, 0.1452], ["O", 0.0922, 0.9704, 0.6151], ["O", 0.9008, 0.2005, 0.8023], ["Al", 0.0428, 0.5612, 0.9377], ["Al", 0.7365, 0.5076, 0.5831], ["O", 0.0297, 0.735, 0.5294], ["Al", 0.1404, 0.37, 0.6637], ["Al", 0.5283, 0.1408, 0.7302], ["O", 0.7256, 0.7638, 0.3284], ["O", 0.7334, 0.011, 0.9346], ["O", 0.4531, 0.5607, 0.052], ["O", 0.7695, 0.221, 0.9971], ["Sc", 0.9933, 0.6007, 0.6487], ["O", 0.6895, 0.1302, 0.6929], ["Sc", 0.7666, 0.6009, 0.8619], ["O", 0.7099, 0.0587, 0.4292], ["Al", 0.4443, 0.3937, 0.0309], ["Al", 0.3566, 0.1325, 0.1274], ["O", 0.5061, 0.2066, 0.5697], ["Sc", 0.2742, 0.71, 0.813], ["Sc", 0.5926, 0.1286, 0.0413], ["O", 0.4213, 0.4032, 0.8709], ["O", 0.0893, 0.4872, 0.3404], ["Al", 0.0293, 0.8991, 0.7783], ["O", 0.1205, 0.027, 0.8262], ["Al", 0.1035, 0.0421, 0.0921], ["Al", 0.4446, 0.0693, 0.5114], ["O", 0.0962, 0.0368, 0.251], ["Al", 0.9427, 0.4566, 0.3807], ["O", 0.8362, 0.8394, 0.0957], ["Al", 0.2159, 0.0695, 0.3754], ["O", 0.365, 0.5989, 0.6921], ["O", 0.8893, 0.5414, 0.506], ["O", 0.3576, 0.8448, 0.2459], ["O", 0.8698, 0.5537, 0.2773], ["Al", 0.1526, 0.83, 0.5638], ["O", 0.9938, 0.6411, 0.0682], ["O", 0.5947, 0.7948, 0.6236], ["Al", 0.9008, 0.5173, 0.1268], ["O", 0.4651, 0.0059, 0.6577], ["O", 0.3435, 0.0963, 0.2807], ["O", 0.0884, 0.1598, 0.4268], ["O", 0.6373, 0.3457, 0.4403], ["Al", 0.9783, 0.1963, 0.3175], ["O", 0.0321, 0.2639, 0.1882], ["O", 0.5737, 0.4438, 0.6553], ["O", 0.5866, 0.18, 0.8725], ["Al", 0.7067, 0.8176, 0.1841], ["O", 0.7791, 0.6292, 0.6823], ["O", 0.9785, 0.8625, 0.929], ["Al", 0.456, 0.8489, 0.6622], ["O", 0.0431, 0.741, 0.2852], ["O", 0.3709, 0.1622, 0.7824], ["O", 0.1098, 0.2064, 0.6701], ["O", 0.3309, 0.7439, 0.997], ["Al", 0.7416, 0.3797, 0.0057], ["O", 0.7823, 0.8237, 0.5337], ["Sc", 0.6842, 0.3594, 0.2684], ["Al", 0.7474, 0.1414, 0.8468], ["O", 0.1913, 0.9018, 0.4088], ["O", 0.7941, 0.3627, 0.6248], ["O", 0.2964, 0.3657, 0.673], ["O", 0.4428, 0.2407, 0.0641]]}, "structure_after_r2scan": {"lattice_angstrom": [[10.95, -0.048, 0.157], [-0.048, 11.291, 0.116], [0.157, 0.116, 11.457]], "sites_fractional": [["Al", 0.747, 0.7883, 0.6897], ["O", 0.9247, 0.9144, 0.3817], ["O", 0.9522, 0.6167, 0.8301], ["O", 0.6324, 0.9555, 0.217], ["Al", 0.8903, 0.2129, 0.1097], ["Al", 0.3012, 0.5651, 0.5486], ["O", 0.6597, 0.5976, 0.4823], ["Sc", 0.7383, 0.2169, 0.54], ["Al", 0.506, 0.3631, 0.5413], ["Al", 0.0394, 0.1158, 0.5605], ["Al", 0.4616, 0.9677, 0.2473], ["O", 0.012, 0.4184, 0.7276], ["O", 0.0025, 0.4332, 0.0221], ["O", 0.8857, 0.0985, 0.5481], ["O", 0.287, 0.4201, 0.0819], ["Al", 0.3551, 0.8106, 0.4104], ["Al", 0.267, 0.7949, 0.1302], ["O", 0.761, 0.5508, 0.0445], ["Al", 0.7076, 0.0758, 0.2823], ["Al", 0.4771, 0.5086, 0.7603], ["O", 0.2966, 0.0973, 0.5107], ["Al", 0.9851, 0.7974, 0.0594], ["O", 0.6223, 0.191, 0.2231], ["O", 0.8577, 0.1208, 0.2396], ["O", 0.2002, 0.5797, 0.9215], ["O", 0.886, 0.3089, 0.3929], ["O", 0.7782, 0.413, 0.8621], ["Sc", 0.5231, 0.7366, 0.939], ["O", 0.9925, 0.121, 0.016], ["O", 0.6066, 0.728, 0.1032], ["Sc", 0.8938, 0.7127, 0.4023], ["O", 0.5708, 0.5967, 0.8458], ["O", 0.2648, 0.6666, 0.4262], ["Al", 0.315, 0.2998, 0.8168], ["O", 0.4232, 0.8157, 0.8091], ["O", 0.5801, 0.5187, 0.2621], ["O", 0.1627, 0.2778, 0.8797], ["O", 0.1377, 0.7911, 0.7321], ["O", 0.5995, 0.3998, 0.0779], ["Al", 0.0464, 0.1629, 0.8676], ["Al", 0.6023, 0.5671, 0.115], ["O", 0.4649, 0.9522, 0.4078], ["O", 0.2172, 0.1398, 0.0637], ["Sc", 0.1438, 0.3182, 0.0594], ["Al", 0.1595, 0.621, 0.317], ["Al", 0.2952, 0.5794, 0.0515], ["Sc", 0.2495, 0.0776, 0.6863], ["Al", 0.8248, 0.9693, 0.4864], ["Al", 0.0673, 0.8908, 0.3243], ["Al", 0.6416, 0.7578, 0.4703], ["O", 0.4189, 0.4796, 0.4732], ["O", 0.8649, 0.8915, 0.7405], ["O", 0.1269, 0.875, 0.0935], ["O", 0.3238, 0.826, 0.5766], ["O", 0.7084, 0.7753, 0.8588], ["O", 0.2351, 0.6456, 0.1794], ["Al", 0.5311, 0.572, 0.3957], ["O", 0.4535, 0.0126, 0.0935], ["O", 0.4937, 0.7234, 0.4104], ["Al", 0.8742, 0.3484, 0.7563], ["Al", 0.8147, 0.8831, 0.9088], ["O", 0.1538, 0.5136, 0.584], ["O", 0.8232, 0.3627, 0.1499], ["O", 0.0913, 0.9755, 0.6143], ["O", 0.9012, 0.2005, 0.8064], ["Al", 0.0422, 0.563, 0.9403], ["Al", 0.7334, 0.5072, 0.5856], ["O", 0.0305, 0.7374, 0.5374], ["Al", 0.1464, 0.3718, 0.6555], ["Al", 0.529, 0.1377, 0.7299], ["O", 0.7291, 0.7668, 0.3291], ["O", 0.7321, 0.0098, 0.9314], ["O", 0.4571, 0.5616, 0.0444], ["O", 0.7679, 0.2195, 0.0038], ["Sc", 0.9937, 0.5975, 0.6482], ["O", 0.6929, 0.1279, 0.6927], ["Sc", 0.7652, 0.5961, 0.8601], ["O", 0.6998, 0.0575, 0.4341], ["Al", 0.4447, 0.394, 0.0265], ["Al", 0.3565, 0.1322, 0.1234], ["O", 0.5117, 0.2068, 0.572], ["Sc", 0.2732, 0.7123, 0.8146], ["Sc", 0.5944, 0.1276, 0.0376], ["O", 0.4201, 0.4025, 0.8707], ["O", 0.0942, 0.4846, 0.3434], ["Al", 0.0278, 0.9044, 0.7717], ["O", 0.1146, 0.0334, 0.8188], ["Al", 0.1037, 0.0382, 0.0989], ["Al", 0.4541, 0.0681, 0.5095], ["O", 0.1091, 0.0241, 0.251], ["Al", 0.9426, 0.4574, 0.3825], ["O", 0.8347, 0.8418, 0.0927], ["Al", 0.2217, 0.0678, 0.3736], ["O", 0.363, 0.6024, 0.6919], ["O", 0.8915, 0.5406, 0.5063], ["O", 0.3543, 0.8454, 0.2458], ["O", 0.8711, 0.5514, 0.2782], ["Al", 0.1541, 0.8346, 0.5687], ["O", 0.9931, 0.6444, 0.0667], ["O", 0.5931, 0.791, 0.6239], ["Al", 0.8996, 0.5181, 0.1303], ["O", 0.4661, 0.0053, 0.6546], ["O", 0.3481, 0.098, 0.2745], ["O", 0.0896, 0.1552, 0.4179], ["O", 0.6336, 0.3497, 0.4398], ["Al", 0.9751, 0.2009, 0.3208], ["O", 0.0315, 0.2593, 0.1877], ["O", 0.573, 0.4463, 0.6527], ["O", 0.5869, 0.1783, 0.8698], ["Al", 0.7051, 0.8169, 0.1857], ["O", 0.7811, 0.6268, 0.6827], ["O", 0.9761, 0.8595, 0.9187], ["Al", 0.454, 0.8491, 0.6637], ["O", 0.0506, 0.7398, 0.2961], ["O", 0.3704, 0.1604, 0.7824], ["O", 0.1165, 0.2135, 0.6495], ["O", 0.3316, 0.744, 0.9987], ["Al", 0.7437, 0.3784, 0.0103], ["O", 0.7839, 0.8225, 0.5336], ["Sc", 0.6707, 0.3559, 0.2663], ["Al", 0.7469, 0.1386, 0.8427], ["O", 0.1958, 0.9033, 0.4164], ["O", 0.7923, 0.3621, 0.6284], ["O", 0.3046, 0.3636, 0.6767], ["O", 0.4429, 0.2401, 0.0553]]}, "run_times": ["r²SCAN and HSE06 on the channel's crystal in our DFT code (8 atoms): 8 s on 16 vCPUs (Intel Xeon).", "melt and quench of the insulator on the channel with PET-MAD, 10 runs (290 atoms): 702 to 3,995 s each on 16 vCPUs (AMD EPYC, Intel Xeon).", "r²SCAN relaxation of the stack in our DFT code, 10 runs (386 atoms): 147 to 350 s each on 16 vCPUs (AMD EPYC, Intel Xeon).", "melt, quench and vibrations of the glass with PET-MAD, on its energy's gradient, 6 runs (125 atoms): 2,497 to 2,616 s each on 4 vCPUs (Intel Xeon).", "r²SCAN relaxation of the glass in our DFT code, 6 runs (125 atoms): 159 to 371 s each on 16 vCPUs (Intel Xeon).", "levels of the glass in our DFT code, once with HSE06 and twice with dielectric-dependent PBE0, 6 runs (125 atoms): 276 to 1,041 s each on 16 vCPUs (Intel Xeon)."]}